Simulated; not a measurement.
{"formula": "KPrSiS4", "space_group": "P2_1", "property": "effective masses", "method": {"name": "r²SCAN+rVV10 without spin–orbit coupling or phonons, as the bare bands' conductivity masses, averaged over each edge's carriers at 300 K", "program": "Our DFT code and BoltzTraP2 26.3.1", "known_error": "We have no test with 4f electrons in the core, and in our tests against HSE06 with spin–orbit coupling, r²SCAN's mean masses were 8% off for the electrons of 12 semiconductors and 13% off for the holes of nine, which were mostly too light."}, "notes": ["A carrier's mass is the harmonic mean over directions.", "The distance to the next band is the least at one k-point, among the states within 0.1 eV of the edge.", "Real 4f levels, which are left out, can lie within the gap, and then take the place of a band edge.", "Coordinates of k are in the reciprocal axes of the conventional cell.", "The remaining notes are on the crystal's structure and ground state.", "Pr is calculated as trivalent, with its 4f electrons held in the core, so their moment and levels are left out. Its PAW file is pslibrary's, regenerated with an added f projector that was set by agreement with VASP.", "The gap in r²SCAN+rVV10 is usually too narrow, but the 4f levels that are left out, above all Pr's and Tb's, can really lie inside a wide gap, and make the real one narrower still."], "caution": "Some of these results are doubtful; see the notes after them.", "structure": {"cell": {"a": 6.523, "b": 6.617, "c": 8.574, "beta": 107.72}, "sites": [["K", "2a", 0.2223, 0, 0.4324], ["Pr", "2a", 0.2706, 0.0132, 0.9487], ["Si", "2a", 0.2864, 0.4885, 0.1879], ["S", "2a", 0.0917, 0.4878, 0.3423], ["S", "2a", 0.1018, 0.456, 0.9367], ["S", "2a", 0.4834, 0.7506, 0.2221], ["S", "2a", 0.4847, 0.75, 0.7655]], "relaxed_in": "r²SCAN+rVV10", "starting_structure": "a calculated one from the Open Quantum Materials Database"}, "values": {"electron_mass_mₑ": 1.3, "electron_masses_by_direction_mₑ": {"along b": 0.78, "at 15° from a": 1.2, "at 15° from the normal to the ab plane": 3.9}, "electron_density_of_states_mass_mₑ": 2.0, "effective_density_of_conduction_states_at_300_K_per_cm3": 6.8e+19, "conduction_bottom_at": "near k = (0.42, 0, −0.08)", "distance_to_the_next_conduction_band_eV": 0.53, "hole_mass_mₑ": 1.1, "hole_masses_by_direction_mₑ": {"along b": 0.37, "at 34° from a": 15, "at 34° from the normal to the ab plane": 43}, "hole_density_of_states_mass_mₑ": 4.7, "effective_density_of_valence_states_at_300_K_per_cm3": 2.5e+20, "valence_top_at": "Γ", "distance_to_the_next_valence_band_eV": 0.08}, "ground_state": {"method": "r²SCAN+rVV10", "program": "our DFT code", "energy_above_hull_meV_per_atom": 0, "magnetic_order_without_4f_moments": "none"}, "notes_on_the_results": {"notes": ["HSE06 puts the conduction bottom at zone-boundary point k = (0.5, 0, 0), so the electrons' masses may differ from these."]}, "run_times": {"this_property": ["Our DFT code, r²SCAN+rVV10 single point with band energies, 6 runs (14 atoms, 24 k-points): from 9 s (bands at 53 k-points) to 25 s (bands at 320 k-points) on 16 vCPUs (AMD EPYC), summing to 1.7 min.", "Our DFT code, r²SCAN+rVV10 single point with band energies (14 atoms, 24 k-points, bands at 1 k-point): 12 s on 4 vCPUs (AMD EPYC).", "BoltzTraP2, band interpolation and Boltzmann transport (14 atoms, 6 bands, 774 irreducible k-points): 23 s on 4 vCPUs (AMD EPYC).", "Together these used 30 vCPU-minutes."]}}